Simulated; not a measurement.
{"formula": "Ca2Ni4GaAs3", "space_group": "P-4m2", "property": "relaxed structure and formation energy", "method": {"name": "r²SCAN", "program": "our DFT code", "known_error": "On compounds other than oxides and halides in our tests, it missed measured formation enthalpies by 0.06 eV per atom and volumes by 1.6% on average. Its competing phases and elements may have used any of our builds. Put on one zero, their energies agreed within 0.13 meV per atom in nine of ten, but about one magnetic run in fifty ended in another state."}, "notes": ["A learned potential took the relaxation's first steps, and DFT finished it. No distortion of lower symmetry was looked for, except any that an order of spins or orbitals brings, so the crystal may be unstable against one.", "The hull is built from a list of measured and predicted phases of these elements, in the same method. Most of those were relaxed by a learned potential and then loosely by DFT, which in a few left the potential's cell as it was.", "In our tests the cohesive energies of 22 transition metals missed by 0.4 eV per atom on average, and a compound carries its elements' errors in proportion.", "The states at the Fermi level are averaged over about 0.1 eV.", "A label such as Ni1 counts that element's sites, in the structure's order.", "Our list of phases has no other structure of this formula, so none was compared."], "values": {"formation_energy_eV_per_atom": -0.7, "energy_above_hull_meV_per_atom": 26, "cohesive_energy_eV_per_atom": 4.12, "band_gap_eV": 0.0, "states_at_fermi_level_per_eV_per_atom": 0.6, "unenhanced_sommerfeld_coefficient_mJ_per_K2_per_mol_of_atoms": 1.41, "density_g_per_cm3": 6.34, "volume_Å3_per_atom": 15.96, "magnetic_order": "none", "dimensions_of_bonding": 3, "is_polar": false, "nearest_neighbours_Å": {"Ni–As": 2.35, "Ni–Ga": 2.38, "Ca–As": 3.07}, "neighbours": {"Ca": "6 As (4 at 3.07 and 2 at 3.20 Å), 8 Ni (4 at 3.10 and 4 at 3.14 Å) and 2 Ga at 3.20 Å [CaAs₆ trigonal prism; 1 more As at 3.69 Å]", "Ni1 and Ni2": "4 As at 2.39 Å and 4 Ni at 2.85 Å [NiAs₄ tetrahedron, angles 107 to 115°]", "Ni3": "3 As (1 at 2.35 and 2 at 2.38 Å) and 2 Ga at 2.38 Å [NiAs₃, flat, with angles of 116 and 122°]", "Ga": "4 Ni at 2.38 Å and 4 As at 2.85 Å", "As1": "4 Ni at 2.38 Å, 4 Ga at 2.85 Å and 4 Ca at 3.20 Å", "As2": "5 Ni (1 at 2.35 and 4 at 2.39 Å) and 4 Ca at 3.07 Å"}, "lowest_mixture_of_other_formulas": [{"formula": "CaNi2As2", "space_group": "I4/mmm", "share_of_atoms": 0.444, "formation_energy_eV_per_atom": -0.726, "structure_is_from": "the Materials Project"}, {"formula": "Ni13Ga9", "space_group": "C2/m", "share_of_atoms": 0.23, "formation_energy_eV_per_atom": -0.376, "structure_is_from": "the Materials Project"}, {"formula": "CaNi3As2", "space_group": "C2/m", "share_of_atoms": 0.172, "formation_energy_eV_per_atom": -0.635, "structure_is_from": "Alexandria"}, {"formula": "Ca14GaAs11", "space_group": "I4_1/acd", "share_of_atoms": 0.153, "formation_energy_eV_per_atom": -1.354, "structure_is_from": "the Materials Project"}], "energy_above_that_mixture_meV_per_atom": 26}, "structure": {"cell": {"a": 4.037, "c": 9.79}, "sites": [["Ca", "2g", 0, 0.5, 0.2461], ["Ni", "1a", 0, 0, 0], ["Ni", "1b", 0.5, 0.5, 0], ["Ni", "2g", 0, 0.5, 0.6296], ["Ga", "1c", 0.5, 0.5, 0.5], ["As", "1d", 0, 0, 0.5], ["As", "2g", 0, 0.5, 0.8692]], "relaxed_in": "r²SCAN", "before_relaxation": {"source": "a calculated one from the Alexandria database", "space_group": "P-4m2", "cell": {"a": 4.086, "c": 9.85}, "sites": [["Ca", "2g", 0, 0.5, 0.2451], ["Ni", "1a", 0, 0, 0], ["Ni", "1b", 0.5, 0.5, 0], ["Ni", "2g", 0, 0.5, 0.6309], ["Ga", "1c", 0.5, 0.5, 0.5], ["As", "1d", 0, 0, 0.5], ["As", "2g", 0, 0.5, 0.87]]}}, "repeats": [{"of": "relaxation and ground state", "report": ["VASP relaxed Ca₂Ni₄GaAs₃ again in r²SCAN, from our DFT code's structure but with its own starting spins, with VASP's own PAW files and energies of the elements. Our DFT code's values are in brackets.", "It has space group P-4m2, with a = 4.031 Å (4.037 Å), c = 9.798 Å (9.790 Å), and no atom shifted by more than 0.006 Å within the cell.", "Formation energy: −0.703 eV per atom (−0.700).", "Volume: 15.92 Å³ per atom (15.96).", "Gap: 0.00 eV (0.00)."], "run_times": {"this_calculation": ["The learned potential PET-OMat, finite-difference Hessian to precondition DFT's relaxation, 3 runs (10 atoms): 9 s each on 4 vCPUs (AMD EPYC), summing to 27 s."]}}], "notes_on_the_results": {"notes": ["Through its 6 As, Ca shares faces with 2 Ca, edges with 2 Ca, 9 Ni and 2 Ga, and corners with 8 Ca (Ca–As–Ca 127 to 137°), 10 Ni and 4 Ga. Through their 4 As, Ni1 and Ni2 each share edges with 4 Ca and 4 Ni, and corners with 8 Ca and 8 Ni (Ni–As–Ni 115 to 122°). Through its 3 As, Ni3 shares edges with 5 Ca and 2 Ga, and corners with 2 Ca, 10 Ni (Ni–As–Ni 106 to 122°) and 4 Ga. Through its 4 As, Ga shares edges with 4 Ca, 4 Ni and 4 Ga, and corners with 8 Ca, 8 Ni and 4 Ga (Ga–As–Ga 180°).", "The formation energy is relative to fcc Ca, ferromagnetic fcc Ni, α-Ga and black As (not its usual form).", "No lower state came from starting with parallel or opposed spins. The first, coarse run had moments, which died in the relaxation."]}, "run_times": {"relaxation_and_ground_state": ["The learned potential PET-OMat, first guess at the structure, which DFT may not use (10 atoms): 9 s on 4 vCPUs (AMD EPYC).", "Our DFT code, r²SCAN single point, 10 runs: from 13 s (10 atoms, 196 k-points, light settings) to 75 s (20 atoms, 98 k-points, spin-polarised, light settings) on 4 vCPUs (AMD EPYC), summing to 4.5 min.", "Our DFT code, r²SCAN single point, 2 runs (20 atoms, spin-polarised, light settings): 35 s (108 k-points) and 42 s (128 k-points) on 16 vCPUs (AMD EPYC).", "Our DFT code, r²SCAN relaxation, 2 runs (10 atoms, 256 k-points, spin-polarised, 5 steps): 22 to 26 s each on 16 vCPUs (AMD EPYC).", "Our DFT code, r²SCAN single point with band energies (10 atoms, 294 k-points, bands at 148 k-points): 17 s on 16 vCPUs (AMD EPYC).", "Together these used 56 vCPU-minutes."]}}